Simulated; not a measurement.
{"step": "CH2CNCH2* → CH2NCCH* + H*", "face": "η₂-CuAl(001)", "about": "Part of a network of reactions for the thermal atomic layer deposition of CuAl on itself. The slab was cut from the crystal at rev-vdW-DF2's lattice (a = 12.064, b = 4.085, c = 6.914 Å), and is 11.3 Å thick, with its lowest 70% of atoms held and Al and Cu outermost. That cell is monoclinic, with β = 124.9°. In rev-vdW-DF2 it had the lowest surface energy of 43 endings of 6 low-index faces that aren't polar, each in its smallest cell, at chemical potentials midway between those of the film's equilibria with its two neighbouring solids. In rev-vdW-DF2's tests of this slab with Cl, CO and an adatom, a finer k-mesh than the energies' moved an energy of adsorption by up to 0.02 eV (1.6%), a wider cell (where the site was the same) by 0.01 eV (1.1%), and more held layers by 0.05 eV (3.6%), where the percentages are of those energies' mean size. The film is taken to be this form of the crystal, though it may grow in another, or be amorphous.", "method": "Plane-wave PAW DFT in our DFT code. rev-vdW-DF2 made the structures and vibrations, from starts that learned potentials proposed, and r²SCAN+rVV10, optB88-vdW and RPBE are single points on those structures. optB88-vdW is close kin to rev-vdW-DF2, so their agreement shows little, and RPBE has no dispersion, so it binds large fragments too weakly. A star marks what is adsorbed. Each fragment is alone in its cell on a clean face, where a film that grows is crowded and rough. Energies are electronic, with no zero-point energy unless they say so. The slab is Al60Cu55, with its lowest 80 atoms held, in a cell of 1.23 nm² by 27.5 Å, with a dipole correction. Its k-mesh is 2×2 shifted for structures and 3×3 shifted for energies, which are extrapolated from a Gaussian smearing of 0.2 eV. Each energy had a search for lower electronic states. rev-vdW-DF2's also tested for a magnet, and the other methods have spin only where it found one. Wavenumbers are with the slab held still, so by the reduced mass the stretch of a bond to one of its atoms is too low, by up to about half where that atom is much the lighter. Reactants and products are each at their lowest found, and apart, from runs that aren't among those timed here. Atoms count as bonded within 1.22 times the sum of their covalent radii plus 0.1 Å, and hollows of different stacking aren't told apart.", "search": "The learned potential PET-MAD began 18 scans and 40 guesses with the bonds half made, and refined the lowest, which it also tried at 24 other places. Another learned potential climbed from 32 copies of the lowest tops. DFT tried 2 of the lowest paths, and a lower one may exist. Moves between sites and conformers are taken to be faster than the step. One calculator jumped between all these structures, which is the likely cause of any warning on its trajectory's energy.", "known_errors": ["Against 15 barriers of small molecules on Ru, Rh, Ir and NiAl, derived from measurements (three are those of functionals that match molecular beams, one of them RPBE), the mean absolute error was 0.41 eV (46% of the mean size) in rev-vdW-DF2, 0.50 (55%) in r²SCAN+rVV10, 0.35 (39%) in optB88-vdW and 0.16 (18%) in RPBE. On average rev-vdW-DF2 put the 7 from the gas 0.56 eV (77%) too low, the 5 splittings on the surface 0.29 eV (31%) too low and the 3 recombinations 0.28 eV (22%) too high. In rev-vdW-DF2, 29 differences between them of over 0.2 eV (0.87 on average) were 58% off, and 86% had the right sign. So rev-vdW-DF2 missed our pass mark (0.2 eV and 25%, with differences under 50% off and 85% right in sign). RPBE met it. Trends between faces are barely tested. No measured case had a halogen, a precursor or a large ligand, or was on Mo or a silicide.", "A random 162 steps were searched again on PET-MAD alone, about three times as hard and from another seed. In rev-vdW-DF2 its top was over 0.1 eV lower (about 14% of a typical barrier) in 24, and that much higher in 11. Only 10 of the lower ones were converged saddles that lead to the products, and those were at most 0.5 eV lower.", "As a test of the program alone, VASP made r²SCAN+rVV10 single points on the same structures for 1099 steps of smaller fragments without spin. Its barriers differed from our DFT code's by a mean 0.004 eV (0.6% of their mean size), and by at most 0.03."], "outcome": "The top is a saddle that was converged on DFT's forces, with a negative curvature along its mode. DFT relaxations from its two sides gave the structures before and after it. Those could stop at 0.05 eV/Å, so either may be a shelf and no true minimum.", "top_above_the_reactants_eV": {"rev-vdW-DF2": 1.74, "r²SCAN+rVV10": 1.83, "optB88-vdW": 1.73, "RPBE": 1.71, "range": "0.12 eV, 7% of their mean size (0.10 eV without RPBE)"}, "reaction_energy_eV": {"rev-vdW-DF2": 0.44, "r²SCAN+rVV10": 0.53, "optB88-vdW": 0.31, "RPBE": 0.34, "range": "0.22 eV, 54% of their mean size (0.22 eV without RPBE)", "signs": "agree"}, "rates": {"about": "By transition-state theory, at kT/h over the highest in free energy of the top and the two sides, with no tunnelling, diffusion or count of equivalent paths. Where two fragments meet, a constant is per site, and is to be multiplied by both coverages. The adsorbate's atoms vibrate harmonically on a rigid slab, with imaginary modes and those under 50 cm⁻¹ raised to that, which understates the entropy of what is loosely bound.", "°C": [200, 300, 400], "forward": {"rev-vdW-DF2_zero_point_change_to_the_top_eV": -0.23, "rev-vdW-DF2_prefactor_over_the_top_at_300_°C_per_s": "3.7e+13", "log10_rate_constant_per_s": {"rev-vdW-DF2": [-2.6, 0.3, 2.4], "r²SCAN+rVV10": [-3.6, -0.5, 1.7], "optB88-vdW": [-2.5, 0.4, 2.5], "RPBE": [-2.3, 0.6, 2.6], "range": [1.3, 1.1, 0.9], "range_without_RPBE": [1.1, 0.9, 0.8]}}, "backward": {"rev-vdW-DF2_zero_point_change_to_the_top_eV": -0.08, "rev-vdW-DF2_prefactor_over_the_top_at_300_°C_per_s": "7.6e+12", "log10_rate_constant_per_s": {"rev-vdW-DF2": [-0.1, 2.2, 3.8], "r²SCAN+rVV10": [-0.1, 2.2, 3.8], "optB88-vdW": [-1.4, 1.1, 2.9], "RPBE": [-0.9, 1.5, 3.3], "range": [1.3, 1.1, 0.9], "range_without_RPBE": [1.3, 1.1, 0.9]}}}, "in_rev-vdW-DF2": {"apart": {"CH2CNCH2*": "C to 1 Al (×2); C to 1 Al and 1 Cu; N to 1 Al", "CH2NCCH*": "C to 1 Al (×2); N to 1 Al", "H*": "H to 1 Al"}, "along_the_path": {"before": {"eV_against_the_top_on_the_structures_mesh": -1.12, "parting_C1–H2_Å": 1.1, "bonded": "C to 1 Al (×3); N to 1 Al"}, "top": {"eV_against_the_top_on_the_structures_mesh": 0.0, "parting_C1–H2_Å": 1.48, "bonded": "C to 1 Al (×2); H to 1 Cu; N to 1 Al"}, "after": {"eV_against_the_top_on_the_structures_mesh": -0.94, "parting_C1–H2_Å": 2.69, "bonded": "C to 1 Al (×2); H to 1 Cu; N to 1 Al"}}, "at_the_top": {"bonds_to_the_slab_Å": {"C1–Al(s)": [2.09], "H2–Cu(s)": [1.79], "N5–Al(s)": [1.99], "C6–Al(s)": [2.04]}, "own_bonds_Å": {"C1–H3": 1.09, "C1–C4": 1.32, "C4–N5": 1.27, "N5–C6": 1.51, "C6–H7": 1.1, "C6–H8": 1.1}, "bader_charge_e": -1.61, "bader_charges_e": {"C1": -0.43, "H2": -0.07, "H3": 0.1, "C4": 0.48, "N5": -1.38, "C6": -0.32, "H7": 0.01, "H8": 0.02}, "work_function_eV": {"clean": 4.09, "with_it": 3.98}, "d_band_centre_of_the_bonded_atoms_when_clean_eV": -3.45, "largest_move_of_a_slab_atom_Å": 0.37, "wavenumbers_cm-1": "1106i 136 166 217 230 279 347 455 525 557 635 685 773 826 855 984 1080 1132 1232 1385 1762 2936 3000 3099", "structure_Å": "C1 0.00 0.00 2.12; H2 0.12 -1.33 1.48; H3 -0.76 0.07 2.90; C4 1.20 0.55 2.14; N5 2.41 0.49 1.75; C6 3.16 -0.80 1.95; H7 4.21 -0.54 2.15; H8 2.75 -1.31 2.83; Al(s) -0.60 0.05 0.12; Cu(s) 0.42 -2.24 -0.03; Al(s) 2.75 1.60 0.13; Al(s) 2.96 -1.92 0.25"}}, "run_times": ["a search for a fragment's poses with the learned potential PET-MAD (123 atoms): 522 s on 16 vCPUs (Intel Xeon).", "a search for a step's saddles with the learned potential PET-MAD (123 atoms): 1,274 s on 16 vCPUs (AMD EPYC).", "rev-vdW-DF2 search for a saddle and its ends in our DFT code, with the learned potential PET-MAD choosing the steps (123 atoms): 1,815 s on 16 vCPUs (Intel Xeon).", "rev-vdW-DF2 relaxation of a slab in our DFT code (115 atoms): 109 s on 16 vCPUs (Intel Xeon).", "rev-vdW-DF2 single point on a slab in our DFT code, with a search for lower electronic states, 3 runs (115 to 123 atoms): 61 to 696 s each on 16 vCPUs (Intel Xeon).", "r²SCAN+rVV10 single point on a slab in our DFT code, with a search for lower electronic states, 2 runs (115 to 123 atoms): 171 to 324 s each on 16 vCPUs (AMD EPYC, Intel Xeon).", "optB88-vdW single point on a slab in our DFT code, with a search for lower electronic states, 2 runs (115 to 123 atoms): 102 to 266 s each on 16 vCPUs (AMD EPYC, Intel Xeon).", "RPBE single point on a slab in our DFT code, with a search for lower electronic states, 2 runs (115 to 123 atoms): 39 to 43 s each on 16 vCPUs (AMD EPYC).", "searches for saddles and their ends with a learned potential, and not DFT (123 atoms): 18 s on one shared H100.", "rev-vdW-DF2 force constants of an adsorbate by finite differences in our DFT code, 2 runs (123 atoms): 854 to 1,055 s each on 16 vCPUs (Intel Xeon)."]}